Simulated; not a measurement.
{"formula": "BaGaAsO", "space_group": "P6_3mc", "property": "band gap under pressure", "method": {"name": "r²SCAN, from cells of slightly less and more volume with the shape and atoms relaxed, at 0 K", "program": "dft", "known_error": "In our tests of r²SCAN on nine mostly stiff crystals without moments, the gap's dE/d ln V was on average 1.0 eV from the measured one and its dE/dP 7 meV per GPa, though a soft crystal's error per GPa can be many times that."}, "notes": ["The remaining notes are on the crystal's structure and ground state.", "The gap in r²SCAN is typically 20 to 30% too narrow, by our tests."], "values": {"gap_slope_with_pressure_meV_per_GPa": 67.0, "gap_slope_with_log_volume_eV": -3.89, "least_direct_gap_slope_with_log_volume_eV": -3.89, "hydrostatic_bulk_modulus_GPa": 58.0}, "structure": {"cell": {"a": 4.153, "c": 12.34}, "sites": [["Ba", "2b", "1/3", "2/3", 0], ["Ga", "2a", 0, 0, 0.222], ["As", "2b", "1/3", "2/3", 0.2901], ["O", "2a", 0, 0, 0.0718]], "relaxed_in": "r²SCAN", "starting_structure": "a guess, made by putting other elements into another crystal's structure, and relaxing or resizing it with learned potentials"}, "ground_state": {"method": "r²SCAN", "program": "dft", "energy_above_hull_meV_per_atom": 0, "band_gap_eV": 1.35, "magnetic_order": "none"}, "notes_on_the_results": {"notes": ["With 2% less and more volume (steps of 0.02 in ln V), and the shape and atoms relaxed, the pressure changes by +1.22 and −1.10 GPa, which is a bulk modulus of 58.0 GPa. Each 1% of volume changes a by 0.28% and c by 0.44%.", "The r²SCAN gap changes by +78 meV when squeezed and by −78 meV when stretched, so dE/d ln V is −3.89 eV and dE/dP is 67.0 meV per GPa.", "The gap stays direct, so the least direct gap has nearly the same slope."]}, "run_times": {"this_property": ["r²SCAN relaxation in a fixed cell, 5 runs (8 atoms, 243 k-points): from 22 s (2 steps) to 32 s (4 steps) on 4 vCPUs (AMD EPYC), summing to 2.2 min.", "r²SCAN single point with band energies, 3 runs (8 atoms, 72 k-points, bands at 40 k-points): 18 to 20 s each on 4 vCPUs (AMD EPYC), summing to 58 s.", "Together these used 13 vCPU-minutes."]}}